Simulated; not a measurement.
{"film": "amorphous In–Mg oxide (In:Mg = 5:1)", "defect": "a proton", "series": "Protons in whole cells of amorphous oxides, from film to film", "method": "Plane-wave PAW DFT in our DFT code, at the one k-point (¼, ¼, ¼) and at the film's own fixed lattice. r²SCAN found the structures, with the middle of a smooth cutoff at 330 eV in the searches and then at 540 eV. HSE06, DD-PBE0 and HISS are single points at those structures, at 510 eV. DD-PBE0 has 1/ε∞ = 0.254 of exact exchange, by the film's calculated ε∞, and HISS is a double range-separated hybrid. An even number of electrons was relaxed without spin, and then tested for a lower magnetic state in r²SCAN, but not in the hybrids. \"HSE06, relaxed\" has each structure converged again in HSE06. The search alone was at the k-point (½, ½, ½). A site is named by the metals about its O in the perfect film. The proton was relaxed from three starts on every O, and from more on the lower ones, with no anneal of the film. The hydride was relaxed in holes throughout the cell, and again about the lowest. A minimum or a hop wasn't kept if its atoms that move over 0.5 Å are 20 or more, and form a chain across the cell, and so join their own images. A glass can relax for good when it's disturbed. So at low or limiting minima the defect was undone and the film relaxed, and any gain of over 0.05 eV was added back there, and at each minimum that is nearer to that film than to the first. That test can miss a gain, so a low site may still owe some of its depth to one. It can also find a gain that a form hadn't taken, which puts that form too high. At −1, H was also searched throughout the cell as a hydroxyl beside two electrons that metals trap, mostly by drawing two metals together as the O between them made way, or by making room for a lone pair on any Sn, Sb or Ge. That search was at (¼, ¼, ¼), and passed over any form whose undoing left the glass itself lower. Each such form has its own correction for images. It had no hops, so how fast it arises is unknown. The table's energies are r²SCAN single points at 540 eV on the search's structures. An O's lowest minimum may also be one that the search for hops came upon, and the low sites were searched hardest. The cell's lowest were relaxed again at 540 eV. A formation energy has the Fermi level at the same method's conduction edge, with the atoms at rest, counts O from ½O₂ and H from ½H₂, and has Kumagai and Oba's correction for a charge's images, as the mean over the cell's converged structures at that charge. The level is the Fermi level at which the lowest forms that were found at the two charges tie, wherever they lie in the cell. It's counted from that edge, so one in the gap is negative. Lengths, charges and harmonic wavenumbers are r²SCAN's. A metal counts as bonded to O and to H within 2.65 and 2.45 Å for In and 2.65 and 2.45 Å for Mg. A bond to O is broken or made if it passes that by 0.15 Å on both sides.", "film's_making": "The film is modelled by 6 cubic and periodic cells of 145 atoms, with no surface and no hydrogen of their own. They're fully oxidised (In at +3, Mg at +2), so no cation dopes them, and they have no carriers. A learned potential cooled each from a melt, at 30 K/ps from 1,900 to 700 K, at no pressure. Its cations began mixed at random, and cells so small can't show whether they would separate. 2 more of this film's cells were dropped for beginning to crystallise. r²SCAN relaxed the cells to zero pressure, though a cube keeps a shear stress, mostly of 1 to 2 GPa, and aged them: it put a vacancy (neutral, and +2) or a proton at each O, or a hydride beside each metal atom, relaxed, undid that and relaxed again, and kept forms that were over 0.04 eV lower with no O–O or metal–metal bond. A wider search can still find lower ones. A sputtered or ALD film isn't made so, and its structure may differ.", "known_errors": "The following tests are of the same methods in amorphous In–Ga–Zn oxides, and not in this film. In six cells of different compositions, r²SCAN's search for the proton went on with more starts at every O and about 70% more hops, which lowered the lowest site in one, by 0.06 eV. An anneal by a learned potential, of 32 ps at up to 900 K, then led to a deeper site in two, by 0.12 and 0.18 eV (9 and 15% of the long-range barrier), or in all six, by up to 0.5, if changes that span the cell count. None of those cells was of lowered density. Some of a site's depth in a hybrid may be a gain of the film's that r²SCAN lacks. The remaining tests were of defects at single sites in such films. Forms in five compositions were relaxed again in cells eight times as large, in r²SCAN at the lower cutoff and with no new search. Some bare vacancies then gave their electrons to the band, and fell by 0.4 to 1.5 eV (30% of r²SCAN's gap or more), so the small cell can hold forms that a film wouldn't. They were all three neutral ones whose filled level lay within 0.3 eV of the conduction edge, three of 13 from there to 0.7, and seven of nine at +1 within 0.6, but none of 13 deeper forms. With electrons kept at the defect, 39 levels moved by 0.05 eV (root mean square; 4% of that gap), and 81 formation energies by 0.06, but 20 others, in which more than five atoms move over 0.5 Å, by 0.18 (15%). At the same structures, 16 r²SCAN levels differed in VASP by 0.04 eV, and 40 formation energies by 0.07 (root mean squares; 3 and 5% of the gap). From each method's conduction edge, 29 levels lay on average 0.57 eV higher in r²SCAN than in the RPA with G₀W₀'s edge, and 0.40 higher in HSE06 (19 and 14% of G₀W₀'s gap). DD-PBE0's and HISS's differed from the RPA's by 2 and 5% of it (root mean squares), though their gaps are 17% wider. Those tests were made before the hydroxyl was searched at −1. With about twice the starts its energy stayed within 0.05 eV at 17 of 24 sites, fell at six, by up to 0.3 eV (about 25% of r²SCAN's gap), and rose at one, by 0.4. A site then also starts from the whole cell's other minima, which lowered about one in eight, by a median of 0.3 eV and up to 1.2. Others may be missed by as much. In cells eight times as large, 20 forms with two electrons trapped beside one H were relaxed again too. Five of the nine whose filled level lay over r²SCAN's conduction edge or within 0.3 eV of it gave them to the band, but none of 11 deeper ones. With their electrons kept, their levels moved by 0.05 eV (root mean square; 3% of r²SCAN's gap). With the hydroxyl, 13 r²SCAN levels differed in VASP by 0.02 eV (2% of the gap), and 11 lay on average 0.57 eV over the RPA's, HSE06's 0.36 over, DD-PBE0's 0.04 under and HISS's 0.06 over (19, 12, 1 and 2% of G₀W₀'s gap). The correction for images puts its whole charge at the H, which by a model of two point charges lowers its level by about 0.02 eV.", "lab_check": "Nothing that this method gives for defects in this film has been checked against measurements. Against six measured amorphous oxides with Sn or Mg, HSE06's gaps were on average 31% too narrow, and HISS's and DD-PBE0's 12 and 15% off (root mean squares). What follows is of the same method in oxides of In, Ga and Zn alone. We found no measured thermodynamic level or formation energy of this defect in an amorphous film, so those and their trends with composition are unchecked. r²SCAN and HSE06 make H a shallow donor in crystalline ZnO, In₂O₃ and β-Ga₂O₃, as H or muonium is observed to be, while DD-PBE0 and HISS put its (+1/−1) level 0.3 eV under β-Ga₂O₃'s conduction edge. In dense amorphous InGaZnO₄ each method makes the lowest H⁺ stabler than the lowest H⁻ up to the conduction edge, in all eight cells, and in HSE06 no neutral atom was stable at any of 58 sites, as measured carriers and muons imply. A hydroxyl beside two trapped electrons, which was searched after that check, is stabler than the cell's lowest H⁺ at the edge in one of them in DD-PBE0 and HISS, and in none in r²SCAN or HSE06. With no bar set, H⁻'s filled level there (at the 50 or so sites where it stood out from the valence band) was on average 27% shallower in HSE06 than a measured state that grows with H but may be OH's, and 3 to 6% deeper in HISS and DD-PBE0. Five of hydrogen's harmonic wavenumbers in crystalline ZnO and In₂O₃ were 5.3% from measured ones in r²SCAN (root mean square, with the stretches' anharmonicity taken out), which just misses our bar of 5%. HSE06's gap of amorphous InGaZnO₄ is 21% under measured ones, and DD-PBE0's and HISS's are 8 to 9% over.", "cell": {"name": "cell 3", "atoms": "In50 Mg10 O85", "side_Å": 12.32, "film's_density_g/cm³": 6.47, "defects_per_cm³": "5e+20"}, "table_in_r²SCAN": {"columns": "the O and its metals; and at its lowest minimum, H's distances to that O and to the next in Å, the furthest move of an atom of the film in Å, and the energy. Energies are in eV, over the table's lowest.", "rows": ["60 In4 0.977 2.26 0.6 1.07", "61 In4 0.989 1.81 0.5 1.45", "62 In3 1.044 1.45 1.6 0.22", "63 In3Mg 0.976 2.08 0.6 1.35", "64 In5 0.989 1.80 0.4 1.00", "65 In3Mg 0.968 2.61 0.6 1.68", "66 In3Mg 0.998 1.69 0.8 0.36", "67 In3 1.004 1.68 0.4 0.29", "68 In4 1.009 1.70 0.4 1.53", "69 In3Mg 1.115 1.32 0.7 0.94", "70 In3Mg 0.996 1.63 1.0 0.48", "71 In2Mg 0.992 1.76 0.5 0.46", "72 In4 0.994 1.67 0.6 1.03", "73 In2Mg2 1.005 1.69 0.9 0.40", "74 In4 0.989 1.87 1.0 0.70", "75 In4 0.980 1.92 0.9 0.56", "76 In2Mg 1.049 1.45 1.5 0.22", "77 In4 1.035 1.56 0.5 1.30", "78 In3Mg 1.024 1.56 0.8 1.14", "79 In4 0.985 1.67 0.2 0.90", "80 In3Mg 0.978 1.92 0.6 0.87", "81 In4 0.970 2.28 0.5 1.43", "82 In3Mg 0.992 1.73 0.9 1.08", "83 In3Mg 0.969 2.45 0.6 1.15", "84 In3Mg 0.970 2.30 0.6 0.00", "85 In3Mg 1.007 1.64 0.7 0.96", "86 In3 1.018 1.56 0.8 0.50", "87 In4 0.981 2.02 0.4 1.47", "88 In2Mg 0.986 1.72 0.4 1.03", "89 In4 0.998 1.69 0.6 1.45", "90 In4 0.980 2.15 0.8 0.86", "91 In4 0.996 1.85 0.3 1.21", "92 In4Mg 0.995 1.63 0.9 1.18", "93 In2Mg2 1.004 1.74 0.8 0.99", "94 In3Mg 0.975 2.24 0.9 0.79", "95 In4 1.024 1.57 1.1 0.55", "96 In3Mg 0.975 2.14 0.5 1.01", "97 In4 0.993 1.76 0.5 1.04", "98 In4 0.994 1.78 0.7 1.01", "99 In4 1.005 1.68 0.7 1.43", "100 In4 1.019 1.60 0.6 0.82", "101 In3Mg 0.969 2.37 1.1 0.51", "102 In3Mg 1.007 1.65 0.4 0.37", "103 In3Mg 0.992 1.63 0.7 0.78", "104 In4 1.009 1.62 1.3 0.43", "105 In3Mg 0.991 1.79 0.7 0.92", "106 In3Mg 0.972 1.96 1.1 0.75", "107 In3Mg 0.982 1.91 1.2 0.74", "108 In4 1.011 1.66 0.4 1.66", "109 In4 0.984 1.77 0.6 0.44", "110 In4 0.982 2.01 0.3 1.03", "111 In3Mg 0.969 2.36 0.2 0.77", "112 In3Mg 0.978 1.94 0.8 0.85", "113 In4 0.987 1.92 0.8 1.23", "114 In3Mg 0.973 2.29 1.3 0.57", "115 In4 0.967 2.01 0.2 0.47", "116 In3Mg 1.013 1.66 0.9 0.49", "117 In3 0.978 2.02 0.4 0.47", "118 In2Mg2 0.973 2.09 0.5 1.10", "119 In4 0.972 2.36 1.1 0.66", "120 In3Mg 0.988 1.85 1.1 1.12", "121 In3Mg 1.042 1.47 0.5 0.99", "122 In4 0.990 1.64 0.4 0.86", "123 In3Mg 0.977 2.11 0.9 0.35", "124 In4 0.978 2.15 0.7 1.83", "125 In3Mg 0.973 2.16 1.5 0.77", "126 In3Mg 1.020 1.59 0.4 1.25", "127 In3Mg 0.986 1.98 0.6 1.14", "128 In3Mg 0.976 2.08 0.5 1.13", "129 In4 1.028 1.50 0.4 1.07", "130 In3Mg 0.975 1.97 0.5 1.14", "131 In4 0.995 1.62 0.6 1.09", "132 In3 1.020 1.60 0.3 0.40", "133 In2Mg2 0.991 1.77 1.1 0.03", "134 In3Mg 0.974 2.21 1.0 0.38", "135 In3Mg 0.997 1.71 0.7 0.65", "136 In3Mg 0.974 2.53 0.3 0.63", "137 In3Mg 1.008 1.68 0.6 0.53", "138 In3 1.033 1.55 0.4 0.43", "139 In3Mg 0.994 1.81 0.8 0.67", "140 In4 0.981 1.88 0.6 0.88", "141 In2Mg2 0.991 1.80 1.1 0.13", "142 In3 0.990 1.60 0.6 1.01", "143 In4 1.008 1.64 0.5 1.33", "144 In2Mg 0.974 2.06 0.2 0.43"], "mean_eV": 0.85, "standard_deviation_eV": 0.4, "mean_by_metals_eV": {"In3": "0.47 at 7 sites", "In2Mg2": "0.53 at 5 sites", "In2Mg": "0.54 at 4 sites", "In3Mg": "0.81 at 36 sites", "In4": "1.06 at 31 sites"}}, "cell's_gap_eV": {"r²SCAN": 1.24, "HSE06": 2.15, "DD-PBE0": 2.88, "HISS": 3.07, "HSE06, relaxed": 2.15}, "lowest_at_charge_+1": [{"site": "O 84 (In3Mg)", "its_metals_in_the_perfect_film_(and_how_many_O_each_has)": "Mg at 2.12 Å (5 O), In at 2.14 Å (6 O), In at 2.20 Å (6 O), In at 2.33 Å (5 O)", "hydrogen_is": "a hydroxyl", "hydrogen": [{"nearest_O_Å": 0.97, "next_O_Å": 2.3, "between_those_O_Å": 2.84, "nearest_O's_metals": "Mg at 2.08 Å (5 O), In at 2.20 Å (6 O), In at 2.47 Å (6 O)", "Bader_charge_e": 0.59}], "H's_wavenumbers_cm⁻¹": [3659, 845, 731], "film's_change": {"furthest_move": "O by 0.63 Å", "move_over_0.5_Å": "1 O", "bonds_broken": "1 In–O"}, "atoms_within_3.5_Å_xyz": "H 0.00 0.00 0.00; O 0.43 -0.62 -0.61; O 0.22 -0.52 2.22; O -2.32 0.53 0.61; In 1.47 -1.88 1.25; O 0.98 2.31 1.00; Mg 2.38 -0.30 -1.26; In -1.70 -1.22 1.74; In -0.46 -0.64 -2.63; O -0.48 1.50 -2.55; O 2.98 -0.45 0.62; In 0.70 2.74 -1.35; O -2.52 -0.38 -1.95; O -0.44 -3.01 1.25; O -1.25 3.04 -0.41; In -2.39 1.73 -1.60; O 2.57 1.76 -1.24; O 1.58 -1.53 -2.65; In 0.74 1.23 3.16", "formation_energy_eV": {"r²SCAN": -1.46, "HSE06": -1.41, "DD-PBE0": -1.1, "HISS": -1.13, "HSE06, relaxed": -1.36}}, {"site": "O 133 (In2Mg2)", "its_metals_in_the_perfect_film_(and_how_many_O_each_has)": "Mg at 1.92 Å (4 O), Mg at 1.98 Å (5 O), In at 2.17 Å (5 O), In at 2.36 Å (6 O)", "hydrogen_is": "a hydroxyl", "hydrogen": [{"nearest_O_Å": 0.991, "next_O_Å": 1.77, "between_those_O_Å": 2.76, "nearest_O's_metals": "Mg at 2.01 Å (4 O), Mg at 2.15 Å (5 O), In at 2.45 Å (6 O)", "Bader_charge_e": 0.59}], "H's_wavenumbers_cm⁻¹": [3194, 1123, 963], "film's_change": {"furthest_move": "Mg by 1.13 Å", "move_over_0.5_Å": "1 Mg, 2 In and 4 O", "bonds_broken": "5 In–O and 1 Mg–O", "bonds_made": "4 In–O and 1 Mg–O"}, "atoms_within_3.5_Å_xyz": "H 0.00 0.00 0.00; O 0.01 -0.22 -0.97; O 0.23 0.39 1.71; Mg 1.36 1.25 -1.22; O -1.70 -1.43 1.01; In 0.44 -1.71 1.72; In -2.34 -0.90 -1.02; Mg 0.61 -2.10 -1.83; Mg -1.70 0.61 2.22; O 1.51 -2.63 0.07; O 2.15 2.17 0.30; O 0.42 2.94 -1.54; In 1.69 1.77 2.30; O -2.61 0.92 -2.10", "formation_energy_eV": {"r²SCAN": -1.42, "HSE06": -1.46, "DD-PBE0": -1.15, "HISS": -1.28, "HSE06, relaxed": -1.4}}], "lowest_H⁻_at_charge_−1,_from_150_starts": [{"hydrogen_is": "H on metal", "hydrogen": [{"nearest_O_Å": 2.514, "its_metals": "In at 1.75 Å (4 O), Mg at 2.42 Å (5 O)", "Bader_charge_e": -0.44}], "H's_wavenumbers_cm⁻¹": [1678, 705, 576], "film's_change": {"furthest_move": "O by 1.47 Å", "move_over_0.5_Å": "8 O, 1 Mg and 1 In", "bonds_broken": "7 In–O and 2 Mg–O", "bonds_made": "7 In–O and 3 Mg–O"}, "atoms_within_3.5_Å_xyz": "H 0.00 0.00 0.00; In 0.67 -0.23 -1.60; Mg -2.08 -1.18 -0.34; O -0.56 0.49 2.40; O 1.49 -1.88 1.03; O -2.46 0.68 -0.81; Mg 1.05 1.96 1.68; In -2.03 1.68 0.96; O -0.29 2.77 0.40; O -1.02 -1.81 -1.91; In -0.08 -1.56 2.36; O 0.03 1.54 -2.54; O 2.81 0.00 -1.18; O -1.55 -2.45 1.11; O 2.90 1.36 1.16; In 3.21 -0.74 0.91", "formation_energy_eV": {"r²SCAN": 1.47, "HSE06": 1.26, "DD-PBE0": 0.93, "HISS": 0.76, "HSE06, relaxed": 1.18}, "notes": ["Converging it again in HSE06 moved an atom by 0.6 Å, to another structure, whose energy is the one given."]}, {"hydrogen_is": "H on metal", "hydrogen": [{"nearest_O_Å": 2.397, "its_metals": "In at 1.73 Å (4 O), Mg at 2.08 Å (4 O), In at 2.43 Å (5 O)", "Bader_charge_e": -0.45}], "H's_wavenumbers_cm⁻¹": [1765, 860, 667], "film's_change": {"furthest_move": "O by 1.16 Å", "move_over_0.5_Å": "3 O", "bonds_broken": "1 In–O and 1 Mg–O", "bonds_made": "3 In–O and 1 Mg–O"}, "atoms_within_3.5_Å_xyz": "H 0.00 0.00 0.00; In -1.38 0.00 1.05; Mg 0.30 -1.47 -1.44; O 0.96 2.19 -0.20; In -0.58 1.78 -1.55; O 2.06 -1.33 -0.48; O -0.97 -2.47 -0.06; In 2.53 0.79 0.05; O -2.35 0.80 -1.10; O 0.35 0.23 -2.72; O 1.96 0.14 2.06; O -0.88 -1.13 2.73; O -2.05 1.90 1.57; Mg 0.59 0.11 3.44", "formation_energy_eV": {"r²SCAN": 1.47, "HSE06": 1.36, "DD-PBE0": 1.03, "HISS": 0.96, "HSE06, relaxed": 1.3}}], "level_(+1/−1)_with_H⁻_alone_at_−1,_from_the_conduction_edge_eV": {"r²SCAN": 1.46, "HSE06": 1.36, "DD-PBE0": 1.04, "HISS": 1.02, "HSE06, relaxed": 1.29}, "methods_agree_on_its_sign": true, "lowest_hydroxyls_beside_two_trapped_electrons_at_charge_−1,_from_268_starts": [{"hydrogen_is": "a hydroxyl", "hydrogen": [{"nearest_O_Å": 1.056, "next_O_Å": 1.4, "between_those_O_Å": 2.44, "nearest_O's_metals": "In at 2.13 Å (5 O), In at 2.14 Å (5 O), In at 2.29 Å (4 O)", "Bader_charge_e": 0.63}], "trapped_electrons": {"of_the_highest_filled_level": "In with 4 O has 19% (and gains 0.58 e), In with 4 O has 16% (and gains 0.45 e)", "closest_of_those_metals": "In–In at 2.85 Å, against 3.34 in the perfect film"}, "H's_wavenumbers_cm⁻¹": [2067, 1361, 1134], "film's_change": {"furthest_move": "O by 2.16 Å", "move_over_0.5_Å": "2 O", "bonds_broken": "4 In–O", "bonds_made": "3 In–O"}, "atoms_within_3.5_Å_xyz": "H 0.00 0.00 0.00; O 0.73 -0.53 -0.55; O -0.83 0.88 0.70; In 1.43 1.13 -1.71; In -1.25 -0.66 2.14; O -1.72 -0.48 -1.93; In -2.09 1.42 -1.02; In 2.15 -1.58 0.63; O 0.61 -1.66 2.10; Mg 0.16 2.45 1.44; In -0.14 -1.83 -2.23; O 1.91 2.23 0.03; O -0.38 2.06 -2.23; O -2.31 -1.90 0.86", "formation_energy_eV": {"r²SCAN": 0.87, "HSE06": 0.66, "DD-PBE0": 0.35, "HISS": 0.36, "HSE06, relaxed": 0.63}, "notes": ["Here, in r²SCAN, the highest filled level lies over the conduction edge or within 0.3 eV of it, so in a larger cell the band may take its electrons.", "The film doesn't go back once this form is undone, but in r²SCAN stays 0.09 eV over where it began, which could hide a gain of its own."]}, {"hydrogen_is": "a hydroxyl", "hydrogen": [{"nearest_O_Å": 0.969, "next_O_Å": 2.69, "between_those_O_Å": 2.79, "nearest_O's_metals": "Mg at 2.23 Å (5 O), In at 2.30 Å (5 O), In at 2.54 Å (5 O), In at 2.55 Å (6 O)", "Bader_charge_e": 0.53}], "trapped_electrons": {"of_the_highest_filled_level": "In with 5 O has 28% (and gains 0.85 e)"}, "H's_wavenumbers_cm⁻¹": [3695, 806, 576], "film's_change": {"furthest_move": "O by 1.18 Å", "move_over_0.5_Å": "1 O and 1 Mg", "bonds_broken": "1 In–O and 1 Mg–O", "bonds_made": "1 In–O and 1 Mg–O"}, "atoms_within_3.5_Å_xyz": "H 0.00 0.00 0.00; O 0.10 0.48 -0.83; O -0.93 -2.02 -1.51; In 1.23 -1.57 -1.80; Mg -1.46 -0.20 -2.27; Mg -1.57 0.63 2.11; O -2.02 -1.14 1.49; In -0.98 2.50 -0.64; O 1.40 -2.48 0.15; Mg -1.37 -2.68 0.37; O 0.94 2.95 0.12; In 2.23 1.87 -1.10; O 1.77 -0.86 2.50; Mg 2.84 -1.21 0.82; O -0.13 1.91 2.57; O 3.01 0.91 0.64; O -2.43 1.44 -1.75; O -2.23 2.21 1.14; In 1.88 1.38 2.41", "formation_energy_eV": {"r²SCAN": 1.0, "HSE06": 0.84, "DD-PBE0": 0.55, "HISS": 0.69, "HSE06, relaxed": 0.77}, "notes": ["Here, in r²SCAN and HSE06, the highest filled level lies over the conduction edge or within 0.3 eV of it, so in a larger cell the band may take its electrons."]}, {"hydrogen_is": "a hydroxyl", "hydrogen": [{"nearest_O_Å": 1.038, "next_O_Å": 1.43, "between_those_O_Å": 2.44, "nearest_O's_metals": "Mg at 1.98 Å (5 O), In at 2.17 Å (6 O), In at 2.18 Å (6 O)", "Bader_charge_e": 0.62}], "trapped_electrons": {"of_the_highest_filled_level": "In with 3 O has 28% (and gains 0.91 e), In with 5 O has 6% (and gains 0.21 e)", "closest_of_those_metals": "In–In at 3.01 Å, against 3.30 in the perfect film"}, "H's_wavenumbers_cm⁻¹": [2287, 1286, 1152], "film's_change": {"furthest_move": "O by 2.22 Å", "move_over_0.5_Å": "7 O, 2 In and 2 Mg", "bonds_broken": "6 In–O and 4 Mg–O", "bonds_made": "5 In–O and 3 Mg–O"}, "atoms_within_3.5_Å_xyz": "H 0.00 0.00 0.00; O 0.78 -0.47 0.51; O -0.71 0.90 -0.86; Mg 2.12 -0.72 -0.93; In 0.46 2.45 0.14; O 0.46 -1.81 -1.82; In 0.47 -2.62 0.28; In -0.29 -0.07 -2.76; In 0.81 -0.38 2.67; Mg -2.52 1.28 -0.16; O 0.26 1.65 2.42; O -1.62 -2.58 0.28; O 2.11 2.24 -1.34; O -1.17 -1.04 2.97; O -3.29 -0.53 -0.58; O -1.51 3.00 0.67", "formation_energy_eV": {"r²SCAN": 1.1, "HSE06": 0.88, "DD-PBE0": 0.57, "HISS": 0.61, "HSE06, relaxed": 0.86}, "notes": ["Here, in r²SCAN, the highest filled level lies over the conduction edge or within 0.3 eV of it, so in a larger cell the band may take its electrons.", "The film doesn't go back once this form is undone, but in r²SCAN stays 0.78 eV over where it began, which could hide a gain of its own."]}], "that_level_with_the_lower_of_H⁻_and_a_hydroxyl_beside_two_trapped_electrons_eV": {"r²SCAN": 1.16, "HSE06": 1.06, "DD-PBE0": 0.75, "HISS": 0.82, "HSE06, relaxed": 1.01}, "methods_agree_on_that_one's_sign": true, "note_on_it": "In r²SCAN it rests on a shallow trap, whose electrons the band may take in a larger cell.", "notes": ["The defect was undone at 41 minima of charge +1, and the film gained under 0.05 eV at each."], "run_times": ["rough r²SCAN relaxations of a search, in our DFT code, 142 runs (145 to 146 atoms): 84 to 2,090 s each on 4 vCPUs (AMD EPYC, Intel Xeon).", "r²SCAN single points at the search's sites, with the search for lower states, in our DFT code, 4 runs (146 atoms): 1,509 to 7,607 s each on 8 vCPUs (AMD EPYC, Intel Xeon).", "r²SCAN single points at the search's sites, with the search for lower states, in our DFT code (146 atoms): 9 s on one H100.", "r²SCAN relaxation and single point, in our DFT code, 13 runs (145 to 146 atoms): 116 to 565 s each on 8 vCPUs (AMD EPYC, Intel Xeon).", "single points in HSE06, DD-PBE0, HISS, with the search for lower states, in our DFT code, 21 runs (145 to 146 atoms): 35 to 66 s each on one H100.", "HSE06 relaxation and single point, in our DFT code, 11 runs (145 to 146 atoms): 20 to 39 s each on one H100.", "single points in r²SCAN, HSE06, DD-PBE0, HISS, with the search for lower states, in our DFT code (145 atoms): 125 s on one H100.", "single points in HSE06, with the search for lower states, in our DFT code (145 atoms): 32 s on one H100.", "the whole cell's rough r²SCAN force constants, by finite differences, in our DFT code, 5 runs (146 atoms): 1,382 to 2,995 s each on 16 vCPUs (AMD EPYC, Intel Xeon).", "the whole cell's rough r²SCAN force constants, by finite differences, in our DFT code, 10 runs (146 atoms): 106 to 148 s each on one H100.", "r²SCAN saddle search and single point, in our DFT code, 10 runs (146 atoms): 147 to 680 s each on 8 vCPUs (AMD EPYC, Intel Xeon).", "HSE06 saddle search and single point, in our DFT code, 10 runs (146 atoms): 29 to 45 s each on one H100.", "the molecule H₂ in each method, in our DFT code (2 atoms): 42 s on one H200.", "r²SCAN force constants by finite differences, in our DFT code, 10 runs (146 atoms): 184 to 1,071 s each on 8 vCPUs (AMD EPYC, Intel Xeon)."]}